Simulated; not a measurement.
{"formula": "SrMg2Cu9", "space_group": "P6_3/mmc", "property": "orbital make-up of the electronic states", "method": {"name": "r²SCAN, with Löwdin's projections of the states", "program": "our DFT code", "known_error": "In our tests on 61 crystals, our DFT code and VASP agreed within 0.05 eV on a centre and 1 point on a share nine times in ten, but another choice of orbitals often changes a share by 10 to 60% of itself, and typically moves a centre by 0.1 eV, or by 0.3 for an early metal's d and 0.7 for a metal's p."}, "notes": ["Our DFT code projects the states on free atoms' orbitals, made orthogonal by Löwdin's method, and our own script averages over energy, so counts and shares are approximate.", "A shell's centre is the mean energy of the middle 80% of its filled states, over all its element's atoms, and its marks are the means around their 10% and 90% points. Its count includes its share of the bonds, so a formally empty shell has one too.", "Energies are from the Fermi level, and states are counted down to −12 eV. A shell may have gaps between its marks, so its centre is a mean and needn't be a level. Weight in a distant band can pull a mark far out, and the centre too.", "Densities of states are of both spins, and are converged to about 5%, except beside narrow peaks and in dips. Those at the Fermi level are averaged over about 0.1 eV, so beside a steep edge they take in its tail.", "The empty d shell of Sr is projected on for the shares, and not for the counts.", "The d shell of Sr is wide enough to take in part of the neighbours' states, so its weight at the Fermi level can be too high."], "caution": "Some of these results are doubtful; see the notes after them.", "values": {"filled_shells": {"Cu 3d": {"electrons_per_atom": 9.8, "centre_eV": -3.17, "lower_mark_eV": -4.3, "upper_mark_eV": -2.1}}, "states_at_the_fermi_level_per_eV_per_atom": 0.36, "mean_states_per_eV_per_atom_in_ranges_from_the_fermi_level": {"−1.5 to 0 eV": 0.32, "−0.3 to 0 eV": 0.28, "0 to 0.3 eV": 0.41, "0 to 1.5 eV": 0.38}, "shares_at_the_fermi_level_percent": {"Cu 3d": 19, "Sr 4d": 13, "the rest": 67}, "states_at_the_fermi_level_per_eV_per_atom_of_its_element": {"Sr 4d": 0.58, "Cu 3d": 0.092}}, "structure": {"cell": {"a": 5.057, "c": 16.015}, "sites": [["Sr", "2c", "1/3", "2/3", 0.25], ["Mg", "4f", "1/3", "2/3", 0.0305], ["Cu", "2a", 0, 0, 0], ["Cu", "2b", 0, 0, 0.25], ["Cu", "2d", "1/3", "2/3", 0.75], ["Cu", "12k", 0.1682, 0.3364, 0.6219]], "relaxed_in": "r²SCAN", "starting_structure": "a calculated one from the Open Quantum Materials Database"}, "ground_state": {"method": "r²SCAN", "program": "our DFT code", "energy_above_hull_meV_per_atom": 3, "magnetic_order": "none"}, "notes_on_the_results": {"notes": ["Within 1.5 eV of the Fermi level the density of states, per eV and atom and averaged over about 0.1 eV, is highest (0.45) at +0.35 eV. Within 1.5 eV of the Fermi level it is lowest (0.23) at the upper end of that range.", "The rest of the states lies in shells that aren't named, such as most elements' outer s, or in no orbital, as between the atoms. At the Fermi level it is so large that the named shells are a poor description. Most metals' empty p shells aren't projected on, so their neighbours' counts and shares take in part of that weight."]}, "run_times": {"this_property": ["Our DFT code, r²SCAN single point with density of states, 2 runs (24 atoms, 192 k-points, 900-point k-mesh for the density of states): 85 to 94 s each on 16 vCPUs (Intel Xeon).", "Of these, the runs added for the analysis of the shells (methods run: r²SCAN) used 25 vCPU-minutes.", "Of these, the runs added for the analysis of the Fermi level (methods run: r²SCAN) used 23 vCPU-minutes.", "A calculation may also rest on runs that weren't added for it."]}}